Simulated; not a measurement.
{"material": "amorphous B₅₆Si₂₃Ca₂₁ oxide", "nominal_atomic_percent": {"B": 22.31, "Ca": 8.37, "O": 60.16, "Si": 9.16}, "how_its_cells_were_made": "The learned potential PET-MAD-S 1.6 cooled 6 melts of about 98 atoms (starting temperature 3500 to 4400 K) at 97 to 120 K/ps, with its pressure corrected to DFT's, to 45% of their starting temperature, and then to 300 K in a few ps. VASP, in r²SCAN+rVV10 without spin, then relaxed each glass's atoms and volume at 0 K. Springs kept the hot anions from pairing. So fast a quench leaves more disorder than a real glass has, and the composition may really crystallise or unmix.", "cell": "Number 2 of 6. One cell's values scatter about the glass's.", "atoms_in_the_cell": {"B": 22, "Ca": 8, "O": 59, "Si": 9}, "structure": {"method": "A learned potential's quench, last relaxed in r²SCAN+rVV10 by our DFT code.", "cubic_cell_side_angstrom": 10.741, "positions_angstrom": {"B": [[3.95, 3.83, 6.7], [4.77, 8.18, 5.32], [7.6, 3.44, 9.28], [6.93, 7.59, 0.87], [7.33, 8.86, 4.91], [0.3, 3.43, 4.84], [5.99, 5.51, 1.98], [10.14, 5.29, 6.39], [7.58, 3.31, 5.03], [10.25, 6.77, 1.49], [2.86, 3.41, 4.55], [0.14, 9.38, 8.63], [1.14, 10.61, 4.03], [10.69, 2.42, 7.05], [7.67, 5.54, 6.33], [9.12, 2.31, 8.96], [9.38, 3.32, 3.11], [9.59, 5.06, 1.66], [7.04, 10.14, 0.46], [3.93, 6.81, 1.19], [6.88, 8.53, 9.27], [1.12, 0.57, 1.75]], "Ca": [[5.55, 2.42, 3.33], [1.97, 8.78, 0.64], [8.66, 6.13, 9.2], [6.14, 1.1, 7.52], [3.52, 10.02, 8.6], [8.89, 0.84, 5.32], [5.27, 9.5, 2.78], [9.27, 9.46, 2.56]], "O": [[1.42, 9.21, 8.99], [2.28, 4.16, 1.15], [8.91, 3.84, 9.16], [7.6, 2.1, 9.08], [1.74, 10.55, 2.72], [8.33, 2.9, 3.9], [10.18, 4.53, 5.31], [1.5, 1.81, 1.44], [0.09, 10.73, 1.07], [10.29, 9.04, 7.4], [1.55, 4.98, 9.44], [9.93, 9.89, 9.54], [10.14, 5.93, 2.6], [7.95, 10.5, 7.05], [6.06, 8.22, 4.83], [3.93, 8.0, 1.76], [8.07, 8.2, 8.46], [6.94, 6.55, 1.78], [4.53, 0.55, 3.98], [2.94, 4.58, 7.21], [1.68, 3.8, 4.99], [3.83, 8.95, 4.73], [4.2, 0.07, 6.62], [9.85, 1.75, 10.03], [2.02, 0.07, 5.06], [5.02, 3.57, 7.54], [10.74, 2.26, 5.7], [6.89, 7.38, 10.26], [4.79, 1.14, 9.37], [10.63, 8.01, 1.37], [7.07, 8.87, 1.36], [10.55, 10.52, 4.11], [10.66, 3.15, 3.47], [3.19, 2.99, 3.29], [6.94, 2.29, 5.6], [8.36, 0.01, 0.76], [4.76, 5.74, 1.36], [8.26, 8.32, 5.78], [6.58, 4.33, 9.49], [9.69, 5.86, 0.49], [3.93, 4.08, 9.98], [3.98, 3.39, 5.4], [0.44, 5.58, 7.25], [7.44, 4.63, 5.37], [8.93, 5.81, 6.84], [7.58, 9.87, 4.06], [6.84, 9.8, 9.86], [4.42, 7.37, 6.36], [5.69, 8.4, 8.36], [0.93, 3.02, 7.79], [9.1, 3.83, 1.84], [4.75, 6.01, 8.63], [5.95, 0.26, 1.01], [6.2, 4.41, 2.66], [6.69, 6.17, 7.03], [2.89, 6.53, 0.24], [9.54, 1.98, 7.64], [3.45, 10.37, 0.2], [4.13, 2.06, 1.16]], "Si": [[4.59, 0.77, 0.17], [2.7, 4.96, 10.57], [8.65, 9.09, 7.21], [2.77, 2.75, 1.74], [3.66, 10.59, 5.13], [5.43, 7.02, 7.58], [1.48, 4.53, 7.89], [9.7, 0.28, 10.63], [5.06, 4.46, 8.93]]}}, "density": {"method": "The volume that VASP's r²SCAN+rVV10 gave after the learned potential's quench.", "known_error": "It was 4% from the measured density (root mean square) in 45 oxide glasses and dense films.", "g_per_cm3": 2.35}, "thermal_conductivity": {"method": "Calculated by the harmonic theory of Allen and Feldman, in r²SCAN+rVV10 without spin, by our plane-wave PAW DFT code. That relaxed the cell's atoms again at its volume, to 0.003 eV/Å, and found its force constants by perturbation theory, at 500 eV and Γ. They were interpolated to 4×4×4 wavevectors, with the long-ranged forces of the Born charges. A mode's diffusivity sums its couplings to the others by the heat flux, and we gave that sum's delta function a Gaussian's standard deviation of 1.7 meV, which is four spacings of the lower half of the modes. The modes have Bose–Einstein statistics, and the structure is frozen at every temperature. Anharmonicity, the long free paths of sound waves, any electrons' heat and a film's interfaces are left out.", "known_error": "It usually reads low, and it failed its check on films. For about 55 bulk oxide glasses at room temperature, it gave a median 0.8 of the measured value, and 0.65 to 1.1 for eight in ten. About a quarter of those were measured as diffusivities, which we multiplied by our own heat capacities. For 19 oxide and nitride films the median was 0.8 too, but that range was 0.5 to 1.6, and it predicted the changes between one laboratory's films no better than assuming none. In–Zn and In–Ga–Zn oxides read 0.45 to 0.75, and no oxide of Hf or Zr could be checked. Other temperatures are nearly unchecked, and the cold values can be much lower still, as Si₃N₄'s was at 100 K.", "cautions": ["Some of these results are doubtful; see the notes after them."], "at_300_k_w_per_m_k": 0.693, "along_x_y_and_z_at_300_k_w_per_m_k": [0.739, 0.602, 0.738], "by_temperature_w_per_m_k": {"100 K": 0.376, "150 K": 0.501, "200 K": 0.585, "250 K": 0.646, "300 K": 0.693, "400 K": 0.762, "500 K": 0.809, "600 K": 0.842}, "notes_on_the_results": {"cautions": ["In this cell, some interpolated modes away from Γ are imaginary, and are left out."]}}, "dielectric_response": {"method": "Perturbation theory in r²SCAN+rVV10 by our DFT code, on a shifted 2×2×2 mesh, with the ions' part from the harmonic modes at Γ. One soft mode can dominate that part in a cell.", "known_error": "These weren't themselves checked against measurements. In 356 oxide cells both constants were a median 2% above those of a method in VASP, whose static constant erred by about 25% against measured oxides. That one was 1.6 to 1.8 times too high for five of nine films with much La or Zr, and only 0.4 to 0.6 of the four highest measured constants, those of Nb₂O₅, SrTa₂O₆, LaLuO₃ and a bismuth borate.", "electronic_dielectric_constant": 2.4, "static_dielectric_constant": 5.74, "mean_born_charges_e": {"B": 2.18, "Ca": 2.36, "O": -1.63, "Si": 3.23}}, "run_times": ["r²SCAN+rVV10 relaxation, perturbation theory with a field and Allen–Feldman sums in our DFT code (98 atoms): 332 s on 16 vCPUs (AMD EPYC)."]}